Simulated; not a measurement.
{"series": "Core levels after adsorption of Ti(NMe2)4 on bare silicides and aluminides", "what_changes": "the compound", "about": "These values are gathered from the members' own records, and the series may have further members that aren't given here. A pair of members is compared in the methods that have both. The methods disagree on it if two put it in opposite orders, each by more than any stated margin, and it's otherwise too close to tell if one is within that margin. Signs are counted likewise. A percentage is null where the mean size is within the margin. Agreement between methods doesn't show that they're right.", "quantities": [{"quantity": "Ti 2p3/2 binding energy from the Fermi level, in eV", "methods_and_checks": ["Plane-wave PAW DFT in VASP 6.6.1, as the difference of total energies with and without a core hole, corrected on a surface for the hole's periodic images. Each functional takes the same structure, which r²SCAN+rVV10 in our DFT code relaxed, mostly from a learned potential's proposal. Each element's binding energies are tied to one measured line, so the functionals' agreement on their size shows little, and it's their changes between members that test them. The runs have a frozen core, and on our test molecules r²SCAN's 2p shifts of Al, Si, P and S were on average 6 to 7% larger than all-electron PySCF's, by up to 0.6 eV, and some metals' were off by as large a share or more. A small shift whose initial- and final-state parts nearly cancel can be off by a larger one. A member with unlike atoms of an element gives the sort that its note names. Unless the quantity names an element, that atom can be of another element from one member to the next, as the one that binds comes first. Outside metals each face has its own zero, its vacuum level, so a change of binding energy between faces includes that of their potentials, and spectra wouldn't show it as it stands. Members can differ in their site and coverage, and their own records have the known errors."], "members": [{"member": "bare C54-TiSi₂(001)", "note": "2p3/2 of Ti in Ti(NMe2)4, bonded to 4 N, and to 2 Si of the surface; its own record has a doubt; its sort is unchecked against measurements. The runs have no spin, and for such a Ti cases with and without spin compare poorly.", "RPBE": 454.98, "PBEsol": 454.94}, {"member": "bare CoSi₂(111), ending in a Si–Co–Si trilayer", "note": "2p3/2 of Ti in Ti(NMe2)4, bonded to 4 N, and to Co of the surface; its own record has a doubt; its sort is unchecked against measurements. The runs have no spin, and for such a Ti cases with and without spin compare poorly.", "RPBE": 455.21, "PBEsol": 455.18}, {"member": "bare NiAl(110)", "note": "2p3/2 of Ti in Ti(NMe2)4, bonded to 4 N, and to 2 Ni of the surface; its own record has a doubt; its sort is unchecked against measurements. The runs have no spin, and for such a Ti cases with and without spin compare poorly.", "RPBE": 455.25, "PBEsol": 455.2}, {"member": "bare RuAl(110)", "note": "2p3/2 of Ti in Ti(NMe2)4, bonded to 4 N, and to Al of the surface; its own record has a doubt; its sort is unchecked against measurements. The runs have no spin, and for such a Ti cases with and without spin compare poorly.", "PBEsol": 454.98}]}, {"quantity": "shift from free Ti(NMe2)4's Ti bonded to 4 N, in eV", "methods_and_checks": ["Plane-wave PAW DFT in VASP 6.6.1, as the difference of total energies with and without a core hole, corrected on a surface for the hole's periodic images. Each functional takes the same structure, which r²SCAN+rVV10 in our DFT code relaxed, mostly from a learned potential's proposal. Each element's binding energies are tied to one measured line, so the functionals' agreement on their size shows little, and it's their changes between members that test them. The runs have a frozen core, and on our test molecules r²SCAN's 2p shifts of Al, Si, P and S were on average 6 to 7% larger than all-electron PySCF's, by up to 0.6 eV, and some metals' were off by as large a share or more. A small shift whose initial- and final-state parts nearly cancel can be off by a larger one. A member with unlike atoms of an element gives the sort that its note names. Unless the quantity names an element, that atom can be of another element from one member to the next, as the one that binds comes first. Outside metals each face has its own zero, its vacuum level, so a change of binding energy between faces includes that of their potentials, and spectra wouldn't show it as it stands. Members can differ in their site and coverage, and their own records have the known errors."], "members": [{"member": "bare C54-TiSi₂(001)", "note": "2p3/2 of Ti in Ti(NMe2)4, bonded to 4 N, and to 2 Si of the surface; counted from free Ti(NMe2)4's Ti bonded to 4 N; its own record has a doubt; its sort is unchecked against measurements. The runs have no spin, and for such a Ti cases with and without spin compare poorly.", "PBEsol": -1.53}, {"member": "bare CoSi₂(111), ending in a Si–Co–Si trilayer", "note": "2p3/2 of Ti in Ti(NMe2)4, bonded to 4 N, and to Co of the surface; counted from free Ti(NMe2)4's Ti bonded to 4 N; its own record has a doubt; its sort is unchecked against measurements. The runs have no spin, and for such a Ti cases with and without spin compare poorly.", "RPBE": -0.13, "PBEsol": 0.07}, {"member": "bare NiAl(110)", "note": "2p3/2 of Ti in Ti(NMe2)4, bonded to 4 N, and to 2 Ni of the surface; counted from free Ti(NMe2)4's Ti bonded to 4 N; its own record has a doubt; its sort is unchecked against measurements. The runs have no spin, and for such a Ti cases with and without spin compare poorly.", "RPBE": -0.53, "PBEsol": -0.29}, {"member": "bare RuAl(110)", "note": "2p3/2 of Ti in Ti(NMe2)4, bonded to 4 N, and to Al of the surface; counted from free Ti(NMe2)4's Ti bonded to 4 N; its own record has a doubt; its sort is unchecked against measurements. The runs have no spin, and for such a Ti cases with and without spin compare poorly.", "RPBE": -0.76, "PBEsol": -0.52}]}, {"quantity": "N 1s binding energy from the Fermi level, in eV", "methods_and_checks": ["Plane-wave PAW DFT in VASP 6.6.1, as the difference of total energies with and without a core hole, corrected on a surface for the hole's periodic images. Each functional takes the same structure, which r²SCAN+rVV10 in our DFT code relaxed, mostly from a learned potential's proposal. Each element's binding energies are tied to one measured line, so the functionals' agreement on their size shows little, and it's their changes between members that test them. The runs have a frozen core, and on our test molecules r²SCAN's 2p shifts of Al, Si, P and S were on average 6 to 7% larger than all-electron PySCF's, by up to 0.6 eV, and some metals' were off by as large a share or more. A small shift whose initial- and final-state parts nearly cancel can be off by a larger one. A member with unlike atoms of an element gives the sort that its note names. Unless the quantity names an element, that atom can be of another element from one member to the next, as the one that binds comes first. Outside metals each face has its own zero, its vacuum level, so a change of binding energy between faces includes that of their potentials, and spectra wouldn't show it as it stands. Members can differ in their site and coverage, and their own records have the known errors."], "members": [{"member": "bare C54-TiSi₂(001)", "note": "1s of N in Ti(NMe2)4, bonded to 2 C and Ti, and to Ti of the surface; its own record has a doubt; its sort is unchecked against measurements", "r²SCAN": 398.08, "RPBE": 398.07, "PBEsol": 398.25}, {"member": "bare CoSi₂(111), ending in a Si–Co–Si trilayer", "note": "1s of N in Ti(NMe2)4, bonded to 2 C and Ti, and to Si of the surface; its sort is unchecked against measurements", "r²SCAN": 398.87, "RPBE": 398.91, "PBEsol": 399.07}, {"member": "bare NiAl(110)", "note": "1s of N in Ti(NMe2)4, bonded to 2 C and Ti, and to Al of the surface; its sort is unchecked against measurements", "r²SCAN": 398.24, "RPBE": 398.26, "PBEsol": 398.4}, {"member": "bare RuAl(110)", "note": "1s of N in Ti(NMe2)4, bonded to 2 C and Ti, and to Ru of the surface; its sort is unchecked against measurements", "r²SCAN": 398.5, "RPBE": 398.54, "PBEsol": 398.71}], "agreement": {"margin": 0.1, "all methods": {"on_each_member's_sign": {"agree": 4, "disagree": 0}, "on_each_pair's_order": {"agree": 6, "disagree": 0}}, "RPBE against r²SCAN": {"on_each_member's_sign": {"agree": 4, "disagree": 0}, "on_each_pair's_order": {"agree": 6, "disagree": 0}, "mean_difference": 0.0225, "mean_absolute_difference_as_percent_of_the_mean_size": 0.0, "mean_absolute_difference_in_changes_between_members_as_percent_of_their_mean_size": 6.5}, "PBEsol against r²SCAN": {"on_each_member's_sign": {"agree": 4, "disagree": 0}, "on_each_pair's_order": {"agree": 6, "disagree": 0}, "mean_difference": 0.185, "mean_absolute_difference_as_percent_of_the_mean_size": 0.0, "mean_absolute_difference_in_changes_between_members_as_percent_of_their_mean_size": 6.8}}}, {"quantity": "shift from free Ti(NMe2)4's N bonded to 2 C and Ti, in eV", "methods_and_checks": ["Plane-wave PAW DFT in VASP 6.6.1, as the difference of total energies with and without a core hole, corrected on a surface for the hole's periodic images. Each functional takes the same structure, which r²SCAN+rVV10 in our DFT code relaxed, mostly from a learned potential's proposal. Each element's binding energies are tied to one measured line, so the functionals' agreement on their size shows little, and it's their changes between members that test them. The runs have a frozen core, and on our test molecules r²SCAN's 2p shifts of Al, Si, P and S were on average 6 to 7% larger than all-electron PySCF's, by up to 0.6 eV, and some metals' were off by as large a share or more. A small shift whose initial- and final-state parts nearly cancel can be off by a larger one. A member with unlike atoms of an element gives the sort that its note names. Unless the quantity names an element, that atom can be of another element from one member to the next, as the one that binds comes first. Outside metals each face has its own zero, its vacuum level, so a change of binding energy between faces includes that of their potentials, and spectra wouldn't show it as it stands. Members can differ in their site and coverage, and their own records have the known errors."], "members": [{"member": "bare C54-TiSi₂(001)", "note": "1s of N in Ti(NMe2)4, bonded to 2 C and Ti, and to Ti of the surface; counted from free Ti(NMe2)4's N bonded to 2 C and Ti; its own record has a doubt; its sort is unchecked against measurements", "r²SCAN": -0.99, "RPBE": -1.04, "PBEsol": -0.91}, {"member": "bare CoSi₂(111), ending in a Si–Co–Si trilayer", "note": "1s of N in Ti(NMe2)4, bonded to 2 C and Ti, and to Si of the surface; counted from free Ti(NMe2)4's N bonded to 2 C and Ti; its sort is unchecked against measurements", "r²SCAN": 1.33, "RPBE": 1.2, "PBEsol": 1.27}, {"member": "bare NiAl(110)", "note": "1s of N in Ti(NMe2)4, bonded to 2 C and Ti, and to Al of the surface; counted from free Ti(NMe2)4's N bonded to 2 C and Ti; its sort is unchecked against measurements", "r²SCAN": 0.23, "RPBE": 0.11, "PBEsol": 0.22}, {"member": "bare RuAl(110)", "note": "1s of N in Ti(NMe2)4, bonded to 2 C and Ti, and to Ru of the surface; counted from free Ti(NMe2)4's N bonded to 2 C and Ti; its sort is unchecked against measurements", "RPBE": 0.36, "PBEsol": 0.51}]}, {"quantity": "C 1s binding energy from the Fermi level, in eV", "methods_and_checks": ["Plane-wave PAW DFT in VASP 6.6.1, as the difference of total energies with and without a core hole, corrected on a surface for the hole's periodic images. Each functional takes the same structure, which r²SCAN+rVV10 in our DFT code relaxed, mostly from a learned potential's proposal. Each element's binding energies are tied to one measured line, so the functionals' agreement on their size shows little, and it's their changes between members that test them. The runs have a frozen core, and on our test molecules r²SCAN's 2p shifts of Al, Si, P and S were on average 6 to 7% larger than all-electron PySCF's, by up to 0.6 eV, and some metals' were off by as large a share or more. A small shift whose initial- and final-state parts nearly cancel can be off by a larger one. A member with unlike atoms of an element gives the sort that its note names. Unless the quantity names an element, that atom can be of another element from one member to the next, as the one that binds comes first. Outside metals each face has its own zero, its vacuum level, so a change of binding energy between faces includes that of their potentials, and spectra wouldn't show it as it stands. Members can differ in their site and coverage, and their own records have the known errors."], "members": [{"member": "bare C54-TiSi₂(001)", "note": "1s of C in Ti(NMe2)4, bonded to 3 H and N; its own record has a doubt; its sort is unchecked against measurements", "r²SCAN": 285.49, "RPBE": 285.44, "PBEsol": 285.43}, {"member": "bare CoSi₂(111), ending in a Si–Co–Si trilayer", "note": "1s of C in Ti(NMe2)4, bonded to 3 H and N; its sort is unchecked against measurements", "r²SCAN": 285.38, "RPBE": 285.39, "PBEsol": 285.38}, {"member": "bare NiAl(110)", "note": "1s of C in Ti(NMe2)4, bonded to 3 H and N; the mean of 6 at 285.41 and 2 at 286.44 in r²SCAN; its own record has a doubt; its sort is unchecked against measurements. With a hole in every cell the work function is under 2 eV, so the species probably draws too many electrons.", "r²SCAN": 285.67, "RPBE": 285.64, "PBEsol": 285.62}, {"member": "bare RuAl(110)", "note": "1s of C in Ti(NMe2)4, bonded to 3 H and N; the mean of 6 at 285.42 and 2 at 285.46 in r²SCAN; its sort is unchecked against measurements", "r²SCAN": 285.43, "RPBE": 285.4, "PBEsol": 285.37}], "agreement": {"margin": 0.1, "all methods": {"on_each_member's_sign": {"agree": 4, "disagree": 0}, "on_each_pair's_order": {"agree": 3, "disagree": 0, "too_close_to_tell": 3}}, "RPBE against r²SCAN": {"on_each_member's_sign": {"agree": 4, "disagree": 0}, "on_each_pair's_order": {"agree": 3, "disagree": 0, "too_close_to_tell": 3}, "mean_difference": -0.025, "mean_absolute_difference_as_percent_of_the_mean_size": 0.0, "mean_absolute_difference_in_changes_between_members_as_percent_of_their_mean_size": 19.4}, "PBEsol against r²SCAN": {"on_each_member's_sign": {"agree": 4, "disagree": 0}, "on_each_pair's_order": {"agree": 3, "disagree": 0, "too_close_to_tell": 3}, "mean_difference": -0.0425, "mean_absolute_difference_as_percent_of_the_mean_size": 0.0, "mean_absolute_difference_in_changes_between_members_as_percent_of_their_mean_size": 20.4}}}, {"quantity": "shift from free Ti(NMe2)4's C bonded to 3 H and N, in eV", "methods_and_checks": ["Plane-wave PAW DFT in VASP 6.6.1, as the difference of total energies with and without a core hole, corrected on a surface for the hole's periodic images. Each functional takes the same structure, which r²SCAN+rVV10 in our DFT code relaxed, mostly from a learned potential's proposal. Each element's binding energies are tied to one measured line, so the functionals' agreement on their size shows little, and it's their changes between members that test them. The runs have a frozen core, and on our test molecules r²SCAN's 2p shifts of Al, Si, P and S were on average 6 to 7% larger than all-electron PySCF's, by up to 0.6 eV, and some metals' were off by as large a share or more. A small shift whose initial- and final-state parts nearly cancel can be off by a larger one. A member with unlike atoms of an element gives the sort that its note names. Unless the quantity names an element, that atom can be of another element from one member to the next, as the one that binds comes first. Outside metals each face has its own zero, its vacuum level, so a change of binding energy between faces includes that of their potentials, and spectra wouldn't show it as it stands. Members can differ in their site and coverage, and their own records have the known errors."], "members": [{"member": "bare C54-TiSi₂(001)", "note": "1s of C in Ti(NMe2)4, bonded to 3 H and N; counted from free Ti(NMe2)4's C bonded to 3 H and N (the mean of 8 such atoms, at 290.83 eV in r²SCAN, which lie from 290.77 to 290.88); its own record has a doubt; its sort is unchecked against measurements", "r²SCAN": -1.57, "RPBE": -1.65, "PBEsol": -1.53}, {"member": "bare CoSi₂(111), ending in a Si–Co–Si trilayer", "note": "1s of C in Ti(NMe2)4, bonded to 3 H and N; counted from free Ti(NMe2)4's C bonded to 3 H and N (the mean of 8 such atoms, at 290.83 eV in r²SCAN, which lie from 290.77 to 290.88); its sort is unchecked against measurements", "r²SCAN": -0.16, "RPBE": -0.31, "PBEsol": -0.22}, {"member": "bare NiAl(110)", "note": "1s of C in Ti(NMe2)4, bonded to 3 H and N; the mean of 6 at -0.60 and 2 at 0.44 in r²SCAN; counted from free Ti(NMe2)4's C bonded to 3 H and N (the mean of 8 such atoms, at 290.83 eV in r²SCAN, which lie from 290.77 to 290.88); its own record has a doubt; its sort is unchecked against measurements. With a hole in every cell the work function is under 2 eV, so the species probably draws too many electrons.", "r²SCAN": -0.34, "RPBE": -0.5, "PBEsol": -0.37}, {"member": "bare RuAl(110)", "note": "1s of C in Ti(NMe2)4, bonded to 3 H and N; the mean of 6 at -0.66 and 2 at -0.63 in r²SCAN; counted from free Ti(NMe2)4's C bonded to 3 H and N (the mean of 8 such atoms, at 290.83 eV in r²SCAN, which lie from 290.77 to 290.88); its sort is unchecked against measurements", "r²SCAN": -0.65, "RPBE": -0.77, "PBEsol": -0.63}], "agreement": {"margin": 0.1, "all methods": {"on_each_member's_sign": {"agree": 4, "disagree": 0}, "on_each_pair's_order": {"agree": 6, "disagree": 0}}, "RPBE against r²SCAN": {"on_each_member's_sign": {"agree": 4, "disagree": 0}, "on_each_pair's_order": {"agree": 6, "disagree": 0}, "mean_difference": -0.127, "mean_absolute_difference_as_percent_of_the_mean_size": 18.7, "mean_absolute_difference_in_changes_between_members_as_percent_of_their_mean_size": 5.9}, "PBEsol against r²SCAN": {"on_each_member's_sign": {"agree": 4, "disagree": 0}, "on_each_pair's_order": {"agree": 6, "disagree": 0}, "mean_difference": -0.0075, "mean_absolute_difference_as_percent_of_the_mean_size": 5.5, "mean_absolute_difference_in_changes_between_members_as_percent_of_their_mean_size": 7.7}}}, {"quantity": "shift from the substrate's own line, of a surface atom that the species has changed, in eV", "methods_and_checks": ["Plane-wave PAW DFT in VASP 6.6.1, as the difference of total energies with and without a core hole, corrected on a surface for the hole's periodic images. Each functional takes the same structure, which r²SCAN+rVV10 in our DFT code relaxed, mostly from a learned potential's proposal. Each element's binding energies are tied to one measured line, so the functionals' agreement on their size shows little, and it's their changes between members that test them. The runs have a frozen core, and on our test molecules r²SCAN's 2p shifts of Al, Si, P and S were on average 6 to 7% larger than all-electron PySCF's, by up to 0.6 eV, and some metals' were off by as large a share or more. A small shift whose initial- and final-state parts nearly cancel can be off by a larger one. A member with unlike atoms of an element gives the sort that its note names. Unless the quantity names an element, that atom can be of another element from one member to the next, as the one that binds comes first. Outside metals each face has its own zero, its vacuum level, so a change of binding energy between faces includes that of their potentials, and spectra wouldn't show it as it stands. Members can differ in their site and coverage, and their own records have the known errors."], "members": [{"member": "bare C54-TiSi₂(001)", "note": "2p3/2 of surface Ti bonded to 8 Si, and to N of the species; its own record has a doubt; its sort is unchecked against measurements", "r²SCAN": 0.84, "RPBE": 0.76, "PBEsol": 0.76}, {"member": "bare CoSi₂(111), ending in a Si–Co–Si trilayer", "note": "2p3/2 of surface Co bonded to 7 Si, and to Ti of the species; its sort is unchecked against measurements", "r²SCAN": -0.19, "RPBE": -0.19, "PBEsol": -0.19}, {"member": "bare NiAl(110)", "note": "2p3/2 of surface Ni bonded to 6 Al and 4 Ni, and to Ti of the species; its sort is unchecked against measurements", "r²SCAN": -0.19, "RPBE": -0.22, "PBEsol": -0.23}, {"member": "bare RuAl(110)", "note": "3d5/2 of surface Ru bonded to 6 Al and 4 Ru, and to N of the species; its sort is unchecked against measurements", "r²SCAN": 0.34, "RPBE": 0.31, "PBEsol": 0.32}], "agreement": {"margin": 0.1, "all methods": {"on_each_member's_sign": {"agree": 4, "disagree": 0}, "on_each_pair's_order": {"agree": 5, "disagree": 0, "too_close_to_tell": 1}}, "RPBE against r²SCAN": {"on_each_member's_sign": {"agree": 4, "disagree": 0}, "on_each_pair's_order": {"agree": 5, "disagree": 0, "too_close_to_tell": 1}, "mean_difference": -0.035, "mean_absolute_difference_as_percent_of_the_mean_size": 9.0, "mean_absolute_difference_in_changes_between_members_as_percent_of_their_mean_size": 6.6}, "PBEsol against r²SCAN": {"on_each_member's_sign": {"agree": 4, "disagree": 0}, "on_each_pair's_order": {"agree": 5, "disagree": 0, "too_close_to_tell": 1}, "mean_difference": -0.035, "mean_absolute_difference_as_percent_of_the_mean_size": 9.0, "mean_absolute_difference_in_changes_between_members_as_percent_of_their_mean_size": 7.2}}}]}